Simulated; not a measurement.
{"formula": "FeOF", "space_group": "Pnma", "property": "band gap and magnetic moments under pressure", "method": {"name": "r²SCAN+U (U = 2.5 eV on Fe), from cells of slightly less and more volume with the shape and atoms relaxed, at 0 K", "program": "dft", "known_error": "In our tests of r²SCAN on nine mostly stiff crystals without moments, the gap's dE/d ln V was on average 1.0 eV from the measured one and its dE/dP 7 meV per GPa, though a soft crystal's error per GPa can be many times that, and those tests say nothing of a magnet's slopes."}, "notes": ["The remaining notes are on the crystal's structure and ground state.", "In our tests on oxides, the gap in r²SCAN with a U missed measured ones by 0.5 eV on average, and was about as often too wide as too narrow.", "r²SCAN+U can choose the wrong magnetic order, or give one to a crystal that really has none."], "caution": "Some of these results are doubtful; see the notes after them.", "structure": {"cell": {"a": 9.577, "b": 3.037, "c": 4.962}, "sites": [["Fe", "4c", 0.1572, 0.25, 0.0218], ["O", "4c", 0.2714, 0.25, 0.3282], ["F", "4c", 0.4683, 0.25, 0.6928]], "relaxed_in": "r²SCAN+U (U = 2.5 eV on Fe)", "starting_structure": "a calculated one from the Materials Project"}, "values": {"gap_slope_with_pressure_meV_per_GPa": 6.5, "gap_slope_with_log_volume_eV": -0.65, "least_direct_gap_slope_with_log_volume_eV": -0.42, "log_moment_slope_with_log_volume": 0.1, "hydrostatic_bulk_modulus_GPa": 99.4}, "ground_state": {"method": "r²SCAN+U", "program": "dft", "energy_above_hull_meV_per_atom": 19, "band_gap_eV": 2.87, "magnetic_order": "antiferromagnetic"}, "notes_on_the_results": {"notes": ["With 2% less and more volume (steps of 0.02 in ln V), and the shape and atoms relaxed, in the same magnetic order, the pressure changes by +2.01 and −1.97 GPa, which is a bulk modulus of 99.4 GPa. Each 1% of volume changes a by 0.25%, b by 0.15% and c by 0.60%.", "The r²SCAN+U gap changes by +10 meV when squeezed and by −16 meV when stretched, so dE/d ln V is −0.65 eV and dE/dP is 6.5 meV per GPa. The two sides differ, so that slope is rough.", "The least direct gap changes by +7 meV when squeezed and by −10 meV when stretched, so its dE/d ln V is −0.42 eV and its dE/dP is 4.2 meV per GPa.", "The integral of the spin density's size, which is 1.50 μB per atom, changes by −0.21% when squeezed and by +0.20% when stretched, so d ln m/d ln V is 0.10.", "A slope of under 1 eV in the volume is within the method's error, so even its sign is unsure.", "The remaining notes are on the crystal's structure and ground state.", "Another structure of this formula, one from the Materials Project in space group P4_2/m, lies 17 meV per atom below the crystal."]}, "run_times": {"this_property": ["r²SCAN+U relaxation in a fixed cell, 8 runs (12 atoms, 270 k-points, spin-polarised): from 17 s (4 steps) to 44 s (7 steps) on 16 vCPUs, summing to 3.0 min.", "r²SCAN+U single point with band energies, 3 runs (12 atoms, 270 k-points, bands at 74 k-points, spin-polarised): 11 to 12 s each on 16 vCPUs (AMD EPYC), summing to 35 s.", "Together these used 58 vCPU-minutes."]}}